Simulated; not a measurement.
{"formula": "ScSiTe3", "space_group": "P-31m", "property": "relaxed structure and formation energy", "method": {"name": "r²SCAN+rVV10", "program": "dft", "known_error": "On layered crystals in our tests, it missed measured formation enthalpies by 0.08 eV per atom and volumes by 1.9% on average. Its competing phases and elements may have used one too. Put on one zero, their energies agreed within 0.13 meV per atom in nine of ten, but about one magnetic run in fifty ended in another state."}, "notes": ["A learned potential took the relaxation's first steps, and DFT finished it. No distortion of lower symmetry was looked for, except any that an order of spins or orbitals brings, so the crystal may be unstable against one.", "The values with spin–orbit coupling rest on a further run, with no atom moved. All the others leave it out.", "The hull is built from a list of measured and predicted phases of these elements, in the same method. Most of those were relaxed by a learned potential and then loosely by DFT, which in a few left the potential's cell as it was.", "In our tests the cohesive energies of 22 transition metals missed by 0.4 eV per atom on average, and a compound carries its elements' errors in proportion.", "The formation energy is relative to hcp Sc (ferromagnetic in r²SCAN+rVV10, unlike the real metal; the moments lower that metal by about 40 meV per Sc atom), diamond Si and trigonal Te.", "Our list of phases has no other structure of this formula, so none was compared.", "Without spin–orbit coupling, a narrow gap in r²SCAN+rVV10 of a compound of Sb, Te, Hg or Tl can be too wide as well as too narrow.", "With spin–orbit coupling a gap in r²SCAN+rVV10 is usually too narrow, so it needn't be nearer the real one than the gap without."], "structure": {"cell": {"a": 7.023, "c": 7.161}, "sites": [["Sc", "2c", "1/3", "2/3", 0], ["Si", "2e", 0, 0, 0.1596], ["Te", "6k", 0.3433, 0, 0.2591]], "relaxed_in": "r²SCAN+rVV10", "before_relaxation": {"source": "a guess, made by putting other elements into another crystal's structure, and relaxing or resizing it with learned potentials", "space_group": "P-31m", "cell": {"a": 7.05, "c": 7.427}, "sites": [["Sc", "2c", "1/3", "2/3", 0], ["Si", "2e", 0, 0, 0.155], ["Te", "6k", 0.3421, 0, 0.2511]]}}, "values": {"formation_energy_eV_per_atom": -0.804, "energy_above_hull_meV_per_atom": 0, "cohesive_energy_eV_per_atom": 4.11, "band_gap_eV": 0.82, "gap_is_direct": false, "least_direct_gap_eV": 1.19, "density_g_per_cm3": 4.95, "volume_Å3_per_atom": 30.59, "magnetic_order": "none", "formation_energy_with_spin_orbit_eV_per_atom": -0.795, "band_gap_with_spin_orbit_eV": 0.58, "least_direct_gap_with_spin_orbit_eV": 1.07, "dimensions_of_bonding": 2, "is_polar": false, "nearest_neighbours_Å": {"Si–Si": 2.29, "Si–Te": 2.51, "Sc–Te": 2.96}, "neighbours": {"Sc": "6 Te at 2.96 Å [ScTe₆ octahedron, angles 85 to 97°]", "Si": "1 Si at 2.29 Å and 3 Te at 2.51 Å [SiTe₃, with angles of 112°]", "Te": "1 Si at 2.51 Å and 2 Sc at 2.96 Å"}, "lowest_mixture_of_other_formulas": [{"formula": "Sc2Te3", "space_group": "Fddd", "share_of_atoms": 0.5, "formation_energy_eV_per_atom": -1.442, "structure_is_from": "the Materials Project"}, {"formula": "Si2Te3", "space_group": "P1", "share_of_atoms": 0.5, "formation_energy_eV_per_atom": -0.097, "structure_is_from": "our own calculations"}], "energy_above_that_mixture_meV_per_atom": -34}, "notes_on_the_results": {"notes": ["Through its 6 Te, Sc shares edges with 3 Sc, and corners with 6 Si. Through its 3 Te, Si shares corners with 6 Sc.", "The strongest bonds, judged by their lengths, form layers, and the shortest contact between those is Te–Te at 4.09 Å.", "The relaxed crystal is itself among the listed phases, one built by analogy with a form of AlSiTe₃.", "No moments survive from a start with parallel spins.", "The band gap is indirect, from Γ to a point near k = (0.67, −0.33, 0.1). The least direct gap lies at a point near k = (0.67, −0.33, 0.3). Here k is in the reciprocal axes of the conventional cell."]}, "run_times": {"relaxation_and_ground_state": ["The learned potential PET-MAD, first guess at the structure, which DFT may not use (10 atoms): 22 s on 4 vCPUs (Intel Xeon).", "r²SCAN+rVV10 single point, 2 runs (10 atoms, 4×4×4 k-mesh): 10 s and 15 s (spin-polarised) on 4 vCPUs (AMD EPYC).", "r²SCAN+rVV10 relaxation, 2 runs (10 atoms): 7 s (150 k-points, 2 steps) and 10 s (4×4×4 k-mesh, 7 steps) on 16 vCPUs (AMD EPYC).", "r²SCAN+rVV10 single point with band energies, 2 runs (10 atoms, 81 k-points): 12 s (bands at 45 k-points) and 24 s (bands at 66 k-points) on 16 vCPUs (AMD EPYC).", "r²SCAN+rVV10 single point with band energies, 2 runs (10 atoms, 81 k-points): 13 s (bands at 12 k-points) and 17 s (bands at 35 k-points) on 4 vCPUs (AMD EPYC).", "r²SCAN+rVV10+SOC single point with band energies, 2 runs (10 atoms, 4×4×4 k-mesh): 10 s (bands at 11 k-points) and 10 s (with a search for the band edges over many further k-points) on 16 vCPUs (AMD EPYC).", "Together these used 25 vCPU-minutes."]}}